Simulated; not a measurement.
{"formula": "NaH2F3", "space_group": "Pnma", "property": "refractive index and optical absorption", "method": {"name": "r²SCAN by independent particles, moved to HSE06's gap, without excitons, local fields, phonons or spin–orbit coupling", "program": "dft", "known_error": "In our tests on 54 crystals with direct gaps over 1.2 eV, it missed the refractive index measured below the gap by 3% on average, while Abbe numbers were about a quarter too high, and absorption near the edge was often only half the measured."}, "notes": ["The onsets rest on HSE06's gap, which is too narrow in such halides, and leave out excitons, which lower a real edge and so take back part of that error. In our tests on five, that gap lay from 1.5 eV under the measured edge of absorption to 0.3 above it.", "The remaining notes are on the crystal's structure and ground state.", "The gap of a halide in r²SCAN is typically 25 to 35% too narrow, by our tests."], "values": {"refractive_index_at_long_wavelengths": 1.29, "electronic_permittivity": 1.66, "refractive_index_at_589_nm": 1.29, "refractive_index_at_589_nm_by_polarisation": {"along a": 1.31, "along b": 1.26, "along c": 1.31}, "birefringence_at_long_wavelengths": 0.049, "birefringence_at_589_nm": 0.05, "abbe_number": 130, "onset_of_direct_absorption_at_1_per_μm_eV": 9.95, "onset_above_band_gap_eV": 0.3, "onset_of_direct_absorption_at_10_per_μm_eV": 10.35, "direct_absorption_at_589_nm_per_μm": 0, "efficiency_of_an_ideal_solar_cell_0.5_μm_thick_by_direct_absorption_percent": 0.0}, "structure": {"cell": {"a": 7.886, "b": 3.429, "c": 9.627}, "sites": [["Na", "4c", 0.1215, 0.25, 0.2287], ["H", "4c", 0.1, 0.25, 0.6137], ["H", "4c", 0.3207, 0.25, 0.4663], ["F", "4c", 0.2718, 0.25, 0.598], ["F", "4c", 0.3584, 0.25, 0.3659], ["F", "4c", 0.4758, 0.25, 0.8661]], "relaxed_in": "r²SCAN", "starting_structure": "a calculated one from the Open Quantum Materials Database"}, "ground_state": {"method": "r²SCAN", "program": "dft", "energy_above_hull_meV_per_atom": 0, "magnetic_order": "none"}, "notes_on_the_results": {"notes": ["Every transition is moved up by 1.47 eV, which makes the least direct gap 9.65 eV, as in HSE06. That is also its band gap.", "The transition across r²SCAN's least direct gap, at Γ, is forbidden or nearly so: its Kane energy 2|p|²/m is under 0.01 eV. The first transition at that point whose mean Kane energy is 1 eV or more lies 0.31 eV higher.", "Some polarisation reaches 1 per μm at 9.93 eV, and at 10.08 eV all of them do, a spread of 0.15 eV. By axis, it is first reached at 9.97 eV along a, 10.08 eV along b and 9.93 eV along c."]}, "run_times": {"this_property": ["HSE06 single point with band energies (24 atoms, 24 k-points, bands at 4 k-points): 27 s on 16 vCPUs (Intel Xeon).", "r²SCAN single point with independent-particle optics (24 atoms, 72 k-points, 36-point k-mesh for the optics, 138 bands, k·p interpolation between the k-points): 2.3 min on 4 vCPUs (Intel Xeon).", "r²SCAN single point with independent-particle optics (24 atoms, 72 k-points, 1 k-point for the optics, 51 empty bands): 34 s on 4 vCPUs (Intel Xeon).", "Together these used 19 vCPU-minutes."]}}